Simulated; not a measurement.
{"formula": "Cs2Cu2NbTe4", "space_group": "C222", "property": "relaxed structure and formation energy", "method": {"name": "r²SCAN+rVV10", "program": "dft"}, "notes": ["A learned potential took the relaxation's first steps, and DFT finished it. No distortion of lower symmetry was looked for, except any that an order of spins or orbitals brings, so the crystal may be unstable against one.", "The values with spin–orbit coupling rest on a further run, with no atom moved and the spins started along c. All the others leave it out.", "The hull is built from a list of measured and predicted phases of these elements, in the same method. Most of those were relaxed by a learned potential and then loosely by DFT, which in a few left the potential's cell as it was.", "In our tests the cohesive energies of 22 transition metals missed by 0.4 eV per atom on average, and a compound carries its elements' errors in proportion.", "The states at the Fermi level are averaged over about 0.1 eV.", "A label such as Cu1 counts that element's sites, in the structure's order.", "The formation energy is relative to bcc Cs, fcc Cu, bcc Nb and trigonal Te.", "Our list of phases has no other structure of this formula, so none was compared.", "r²SCAN+rVV10 can give a metal moments that are too large, or that the real one lacks, and can choose the wrong order."], "values": {"formation_energy_eV_per_atom": -0.667, "energy_above_hull_meV_per_atom": 63, "cohesive_energy_eV_per_atom": 3.62, "band_gap_eV": 0.0, "states_at_fermi_level_per_eV_per_atom": 0.23, "unenhanced_sommerfeld_coefficient_mJ_per_K2_per_mol_of_atoms": 0.54, "density_g_per_cm3": 5.72, "volume_Å3_per_atom": 32.13, "magnetic_order": "antiferromagnetic", "kind_of_order_is_decided_in_this_method": true, "net_moment_μB_per_formula_unit": 0.0, "formation_energy_with_spin_orbit_eV_per_atom": -0.662, "band_gap_with_spin_orbit_eV": 0.0, "states_at_fermi_level_with_spin_orbit_per_eV_per_atom": 0.24, "dimensions_of_bonding": 3, "is_polar": false, "nearest_neighbours_Å": {"Cu–Te": 2.63, "Nb–Te": 2.67, "Cs–Te": 3.84}, "neighbours": {"Cs": "8 Te at 3.84 to 3.90 Å [CsTe₈ cube]", "Cu1": "4 Te at 2.63 Å and 2 Nb at 3.07 Å [CuTe₄ tetrahedron]", "Cu2": "4 Te at 2.63 Å and 2 Nb at 3.07 Å [CuTe₄ tetrahedron]", "Nb": "4 Te at 2.67 Å and 4 Cu at 3.07 Å [NbTe₄ tetrahedron]", "Te": "2 Cu at 2.63 Å, 1 Nb at 2.67 Å and 4 Cs at 3.84 to 3.90 Å"}, "lowest_mixture_of_other_formulas": [{"formula": "Cs3NbTe4", "space_group": "Pnma", "share_of_atoms": 0.444, "formation_energy_eV_per_atom": -1.056, "structure_is_by_analogy": true}, {"formula": "CsCu2NbTe4", "space_group": "Pna2_1", "share_of_atoms": 0.444, "formation_energy_eV_per_atom": -0.588, "structure_is_from": "the Materials Project"}, {"formula": "Cu", "share_of_atoms": 0.111}], "energy_above_that_mixture_meV_per_atom": 63}, "structure": {"cell": {"a": 6.141, "b": 15.356, "c": 6.133}, "sites": [["Cs", "4k", 0.25, 0.25, 0.247], ["Cu", "2a", 0, 0, 0], ["Cu", "2c", 0.5, 0, 0.5], ["Nb", "2b", 0, 0.5, 0], ["Te", "8l", 0.2435, 0.0964, 0.7431]], "relaxed_in": "r²SCAN+rVV10", "before_relaxation": {"source": "a calculated one, made by putting other elements into a structure from the Materials Project or the Crystallography Open Database and relaxing it with the learned potential PET-OMat", "space_group": "C222", "cell": {"a": 6.201, "b": 15.644, "c": 6.202}, "sites": [["Cs", "4k", 0.25, 0.25, 0.2467], ["Cu", "2a", 0, 0, 0], ["Cu", "2c", 0.5, 0, 0.5], ["Nb", "2b", 0, 0.5, 0], ["Te", "8l", 0.2471, 0.0966, 0.747]]}}, "notes_on_the_results": {"notes": ["Through its 4 Te, each Cu shares edges with 2 Nb, and corners with 4 Cu (Cu–Te–Cu 111°). Through its 4 Te, Nb shares edges with 4 Cu. That count leaves out Cs.", "It has no gap, as the valence and conduction bands overlap, by at least 0.30 eV.", "With spin–orbit coupling it has no gap, as the valence and conduction bands overlap by at least 0.29 eV. Without it there is none, as they overlap by at least 0.30 eV. The two overlaps come from different k-points, so a change in them needn't all be the coupling's."], "on_the_method": {"known_error": "On compounds with a large volume per atom in our tests, it missed measured formation enthalpies by 0.06 eV per atom and volumes by 1.7% on average. Its competing phases and elements may have used any of our builds. Put on one zero, their energies agreed within 0.13 meV per atom in nine of ten, but about one magnetic run in fifty ended in another state."}}, "run_times": {"relaxation_and_ground_state": ["The learned potential PET-MAD, first guess at the structure, which DFT may not use (9 atoms): 10 s on 4 vCPUs (AMD EPYC).", "r²SCAN+rVV10 single point, 3 runs (9 atoms): from 32 s (120 k-points, light settings) to 56 s (120 k-points, spin-polarised, light settings) on 4 vCPUs (Intel Xeon), summing to 2.3 min.", "r²SCAN+rVV10 single point, 11 runs (spin-polarised): from 8 s (9 atoms, 128 k-points, light settings) to 2.6 min (18 atoms, 192 k-points) on 16 vCPUs, summing to 6.9 min.", "r²SCAN+rVV10 relaxation (9 atoms, 144 k-points, spin-polarised, 5 steps): 77 s on 16 vCPUs (Intel Xeon).", "r²SCAN+rVV10 single point with band energies, 2 runs (18 atoms, 192 k-points, spin-polarised): 76 s (bands at 10 k-points) and 5.0 min (bands at 114 k-points) on 16 vCPUs (Intel Xeon).", "r²SCAN+rVV10 single point with density of states (18 atoms, 36 k-points, 288-point k-mesh for the density of states, spin-polarised): 1.9 min on 16 vCPUs (Intel Xeon).", "r²SCAN+rVV10+SOC single point with density of states (18 atoms, 36 k-points, 288-point k-mesh for the density of states): 4.0 min on 16 vCPUs (Intel Xeon).", "r²SCAN+rVV10+SOC single point with band energies (18 atoms, 36 k-points, bands at 10 k-points): 76 s on 16 vCPUs (Intel Xeon).", "Together these used 5.9 vCPU-hours."]}}